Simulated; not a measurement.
{"formula": "CsRb2IrCl6", "space_group": "Pmmn", "property": "orbital make-up of the electronic states", "method": {"name": "r²SCAN+rVV10, with Löwdin's projections of the states", "program": "our DFT code", "known_error": "In our tests on 61 crystals, our DFT code and VASP agreed within 0.05 eV on a centre and 1 point on a share nine times in ten, but another choice of orbitals often changes a share by 10 to 60% of itself, and typically moves a centre by 0.1 eV, or by 0.3 for an early metal's d and 0.7 for a metal's p."}, "notes": ["Our DFT code projects the states on free atoms' orbitals, made orthogonal by Löwdin's method, and our own script averages over energy, so counts and shares are approximate.", "A shell's centre is the mean energy of the middle 80% of its filled states, over all its element's atoms, and its marks are the means around their 10% and 90% points. Its count includes its share of the bonds, so a formally empty shell has one too.", "Energies are from the valence-band top, and states are counted down to −12 eV, or −17 for Cs 5p, Rb 4p and Cl 3p. A shell may have gaps between its marks, so its centre is a mean and needn't be a level. Weight in a distant band can pull a mark far out, and the centre too.", "The shares of the highest filled and the lowest empty state are means over any states that are degenerate with them. Those within 0.3 eV can differ, since a flatter band nearby can outweigh that state.", "The rest of the states lies in shells that aren't named, such as most elements' outer s, or in no orbital, as between the atoms. Most metals' empty p shells aren't projected on, so their neighbours' counts and shares take in part of that weight.", "The empty d shell of Cs isn't projected on, so the other atoms' shares take in part of that weight.", "These states are calculated without spin–orbit coupling, which would split Cs 5p, Ir 5d and Rb 4p.", "The remaining notes are on the crystal's structure and ground state.", "In our tests on compounds of Rh, Ir, Pd, Pt or Au with oxygen or a halogen, the gap in r²SCAN+rVV10 was typically 30 to 50% narrower than HSE06's, which may itself be too wide.", "With spin–orbit coupling a gap in r²SCAN+rVV10 is usually too narrow, so it needn't be nearer the real one than the gap without."], "values": {"filled_shells": {"Cs 5p": {"electrons_per_atom": 6.0, "centre_eV": -7.99, "lower_mark_eV": -8.0, "upper_mark_eV": -7.3}, "Rb 4p": {"electrons_per_atom": 6.0, "centre_eV": -10.16, "lower_mark_eV": -10.2, "upper_mark_eV": -10.1}, "Ir 5d": {"electrons_per_atom": 7.4, "centre_eV": -2.07, "lower_mark_eV": -4.8, "upper_mark_eV": -0.1}, "Cl 3p": {"electrons_per_atom": 5.6, "centre_eV": -2.86, "lower_mark_eV": -4.7, "upper_mark_eV": -1.4}}, "shares_within_0.3_eV_of_the_valence_band_top_percent": {"Ir 5d": 65, "Cl 3p": 32, "the rest": 3}, "shares_within_0.3_eV_of_the_conduction_band_bottom_percent": {"Ir 5d": 52, "Cl 3p": 34, "the rest": 14}, "shares_of_the_highest_filled_state_percent": {"Ir 5d": 64, "Cl 3p": 35, "the rest": 1}, "shares_of_the_lowest_empty_state_percent": {"Ir 5d": 52, "Cl 3p": 30, "the rest": 18}}, "structure": {"origin_choice": 2, "cell": {"a": 6.991, "b": 10.688, "c": 8.973}, "sites": [["Cs", "2a", 0.25, 0.25, 0.1671], ["Rb", "4e", 0.25, 0.0385, 0.6683], ["Ir", "2b", 0.25, 0.75, 0.3233], ["Cl", "4e", 0.25, 0.53, 0.3197], ["Cl", "4f", 0.5124, 0.25, 0.8621], ["Cl", "4f", 0.5171, 0.25, 0.4852]], "relaxed_in": "r²SCAN+rVV10", "starting_structure": "a calculated one from the Alexandria database"}, "ground_state": {"method": "r²SCAN+rVV10", "program": "our DFT code", "energy_above_hull_meV_per_atom": 53, "magnetic_order": "none"}, "notes_on_the_results": {"notes": ["The highest energy at which Cs 5p holds most of the states is −7.94 eV, and the next band begins 2.30 eV above that. The highest energy at which Rb 4p holds most of the states is −10.09 eV, and the next band begins 1.95 eV above that."]}, "run_times": {"this_property": ["Our DFT code, r²SCAN+rVV10 single point with density of states (20 atoms, 36 k-points, 336-point k-mesh for the density of states): 80 s on 16 vCPUs (Intel Xeon)."]}}